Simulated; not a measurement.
{"formula": "Zr2MoO4(PO4)2", "space_group": "Pbcn", "property": "spin–orbit splittings at the band edges", "method": {"name": "r²SCAN with spin–orbit coupling", "program": "dft", "known_error": "In our tests on 11 semiconductors with no atom heavier than tellurium, r²SCAN's split-off energies were typically 5% under the measured ones (in Carrier and Wei, arXiv:cond-mat/0403409), while its gaps are usually too narrow, and its spin splittings have had only one test against measurement (Sakano et al., arXiv:1205.3005)."}, "notes": ["The bands, and so the gap, were made self-consistent with spin–orbit coupling, with no atom moved.", "The crystal has an inversion, which with time reversal keeps every level twofold, so no band's spins are split.", "Coordinates of k are in the reciprocal axes of the conventional cell.", "The remaining notes are on the crystal's structure and ground state.", "In a wide-gap oxide of Ti, V, Nb, Ta, Mo or W, the gap in r²SCAN is typically 0 to 15% below the measured edge of absorption, by our tests."], "structure": {"cell": {"a": 12.383, "b": 9.231, "c": 9.392}, "sites": [["Zr", "8d", 0.1301, 0.2263, 0.0473], ["Mo", "4c", 0, 0.5377, 0.25], ["P", "8d", 0.1436, 0.1164, 0.3942], ["O", "8d", 0.0284, 0.1699, 0.4173], ["O", "8d", 0.0693, 0.3514, 0.8723], ["O", "8d", 0.0935, 0.4263, 0.1609], ["O", "8d", 0.1514, 0.0457, 0.9278], ["O", "8d", 0.1762, 0.141, 0.2382], ["O", "8d", 0.2202, 0.1992, 0.493]], "relaxed_in": "r²SCAN", "starting_structure": "a calculated one from the Materials Project"}, "values": {"r²SCAN_gap_without_the_coupling_eV": 3.64, "r²SCAN_gap_with_the_coupling_eV": 3.64, "valence_top_at": "Γ", "conduction_bottom_at": "near k = (0, 0.23, 0.02)", "valence_spin_splitting_meV": 0, "valence_spin_splitting_coefficient_α_eV_Å": 0, "conduction_spin_splitting_meV": 0, "conduction_spin_splitting_coefficient_α_eV_Å": 0}, "ground_state": {"method": "r²SCAN", "program": "dft", "energy_above_hull_meV_per_atom": 0, "magnetic_order": "none"}, "notes_on_the_results": {"notes": ["Without the coupling, neither edge is a threefold level that lies clear of the other bands, so no split-off energy is given."]}, "run_times": {"this_property": ["r²SCAN+SOC single point with band energies (68 atoms, 8 k-points, with a search for the band edges over many further k-points): 99 s on 16 vCPUs (AMD EPYC)."]}}